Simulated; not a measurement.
{"material": "Pca2₁ HfO₂(100) on Fm-3m ZrN(100)", "what": "A dielectric film's permittivity, and the inverse capacitance of its ideal interface, calculated in r²SCAN+rVV10", "check_against_measurements": "The interface capacitance from this method failed its check against measurements, so it is only an ideal, abrupt interface's and shouldn't be taken for a real device's. On six measured capacitors it did worse than guessing, being about 60 m²/F too low for two of amorphous Al₂O₃, for which sapphire stood in, and from 7 too low to 9 too high for the others. The permittivities were far better than guessing, but also missed the bars that were set beforehand: the static one through a few crystals with soft modes, and the electronic one narrowly.", "cell": {"method": "Both lattices are from r²SCAN+rVV10 in VASP, and the electrode is strained to fit the film. This is the pair's smallest fit, whose faces needn't be those that would grow. The learned potential PET-MAD, with D3's dispersion, relaxed 32 placings and chose the endings and how the two lie. r²SCAN+rVV10 in our DFT code then relaxed the stack to 0.01 eV/Å, within any symmetry that it nearly had, and with the electrode's last 3 Å held where that potential left it. The DFT runs have no spin. It wasn't searched for unstable modes, and nothing tests whether the two would react.", "film": {"bulk_lattice_lengths_A": [5.223, 5.015, 5.037], "atoms": 108, "thickness_between_outer_atoms_A": 22.9, "plane_at_the_interface_before_relaxing": "2 O"}, "electrode": {"bulk_lattice_lengths_A": [4.58, 4.58, 4.58], "atoms": 50, "thickness_between_outer_atoms_A": 9.6, "plane_at_the_interface_before_relaxing": "5 Zr and 5 N", "strain_in_the_plane": "−1.6% and −2.1%"}, "shortest_distance_across": "2.14 Å, from the electrode's Zr to the film's O"}, "definitions": "The permittivity is along the film's normal. For a film of thickness t, 1/C per area is t/(ε ε₀) plus this one interface's inverse capacitance, and a capacitor's other interface adds its own. t counts from where the film would begin if all its atoms had the density of its middle, and each Å by which that plane is moved into the film adds 11.29/ε m²/F. A negative value only means that the film acts thinner than t. The added oxide thickness is the same quantity in Å of SiO₂. The electrode's imperfect screening is included. A small part of that, the Fermi level's rise within its bands, was worked out from its levels outside the program. Here t counts from 1.26 Å above the electrode's highest atom. Our DFT code's own output counts t from the input's dielectric_boundary, midway between the two sides, and lacks that small part, so it prints another value.", "with_relaxed_ions": {"method": "r²SCAN+rVV10, on 4×4 k-points with 0.15 eV of Gaussian smearing. A charged sheet over the film draws in 3×10¹² electrons per cm², and the values come from a straight line through the potential's change in the film. The ions relax in its field, at 0 K, with the film free along its normal and in shear but clamped in its plane. Constant forces cancel those that the first relaxation left.", "program": "Our DFT code (PAW, 500 eV)", "known_error": "The permittivity was a median of 4% from measurements at room temperature, on 39 crystals, but four of the five measured above 30 came out 18 to 110% too high. The inverse capacitance failed its check, and in trials on about 40 stacks a thicker film, a tighter relaxation or an electrode's finer k-mesh moved it by up to 0.8 m²/F, but for one that then fell into another structure.", "errors_from_the_lines_bend_and_any_leak_alone": {"permittivity": 0.2, "inverse_capacitance_m2_per_F": 0.07}, "static_permittivity": 18.6, "inverse_interface_capacitance_m2_per_F": 0.2, "added_oxide_thickness_A": 0.1}, "with_frozen_ions": {"method": "r²SCAN+rVV10, on 4×4 k-points with 0.15 eV of Gaussian smearing. A charged sheet over the film draws in 3×10¹² electrons per cm², and the values come from a straight line through the potential's change in the film. The ions are frozen.", "program": "Our DFT code (PAW, 500 eV)", "known_error": "The permittivity was 5% too high on average, against 36 measured crystals. This inverse capacitance wasn't compared with measurements. A k-mesh twice as fine moved it by up to 0.3 m²/F on ten electrodes. VASP repeated it within 0.5 on five of the six stacks that had a value in both codes.", "errors_from_the_lines_bend_and_any_leak_alone": {"permittivity": 0.02, "inverse_capacitance_m2_per_F": 0.2}, "electronic_permittivity": 4.64, "inverse_interface_capacitance_m2_per_F": 0.2, "added_oxide_thickness_A": 0.1}, "bulk_crystal": {"method": "The dielectric response of the film's bulk crystal in r²SCAN+rVV10, along the film's normal, at 0 K and in a fixed cell", "program": "our DFT code", "known_error": "Against measurements, the electronic value was 5% too high on average (41 crystals). The static one was a median of 5% off (43), but up to 60% too high where a mode is soft, and over three times too high in rutile.", "pressure_at_this_lattice_GPa": 0.8, "static_permittivity": 18.5, "electronic_permittivity": 4.67}, "structure": {"about": "As relaxed above. The first 108 atoms are the film's.", "cell_in_the_plane_A": [[5.015, 5.037], [-5.015, 5.037]], "symbols": "O O Hf Hf O O O O Hf Hf O O O O Hf Hf O O O O Hf Hf O O O O Hf Hf O O O O Hf Hf O O O O Hf Hf O O O O Hf Hf O O O O Hf Hf O O O O Hf Hf O O O O Hf Hf O O O O Hf Hf O O O O Hf Hf O O O O Hf Hf O O O O Hf Hf O O O O Hf Hf O O O O Hf Hf O O O O Hf Hf O O Zr N Zr N Zr N Zr N Zr N Zr N Zr N Zr N Zr N Zr N Zr N Zr N Zr N Zr N Zr N Zr N Zr N Zr N Zr N Zr N Zr N Zr N Zr N Zr N Zr N", "positions_A": "0.01 8.80 40.23; -2.55 6.11 40.04; 1.20 2.48 39.30; -1.23 4.93 39.12; 2.71 3.38 38.42; 0.09 1.22 38.19; 0.11 3.72 37.64; -2.27 5.82 37.31; -1.21 7.50 36.71; -3.84 4.96 36.40; 2.18 3.23 35.81; -0.18 6.24 35.41; -0.20 8.75 35.08; -2.84 5.71 34.63; 1.16 2.46 34.08; -1.19 4.96 33.75; 2.83 3.18 33.20; 0.17 1.19 32.73; 0.18 3.71 32.49; -2.18 5.68 31.99; -1.19 7.49 31.46; -3.86 4.97 31.12; 2.14 3.16 30.59; -0.21 6.23 30.08; -0.22 8.75 29.88; -2.88 5.67 29.36; 1.15 2.45 28.84; -1.19 4.97 28.50; 2.85 3.15 27.97; 0.18 1.19 27.46; 0.18 3.71 27.26; -2.17 5.67 26.73; -1.18 7.49 26.22; -3.86 4.96 25.87; 2.14 3.16 25.34; -0.22 6.23 24.83; -0.22 8.74 24.66; -2.86 5.66 24.09; 1.15 2.45 23.61; -1.17 4.97 23.22; 2.82 3.13 22.66; 0.15 1.16 22.31; 0.25 3.68 22.00; -2.17 5.71 21.37; -1.13 7.49 20.94; -3.93 4.93 20.80; 2.37 3.28 19.81; -0.10 6.22 19.57; -0.15 8.79 19.46; -2.80 6.41 17.67; 0.31 2.21 17.90; -0.97 5.28 17.78; 1.05 4.16 17.44; 4.36 5.49 17.37; 0.01 3.76 40.23; 2.46 6.11 40.04; 1.20 7.52 39.30; 3.79 4.93 39.12; -2.30 3.38 38.42; 0.09 6.26 38.19; 0.11 8.76 37.64; 2.75 5.82 37.31; -1.21 2.46 36.71; 1.18 4.96 36.40; -2.83 3.23 35.81; -0.18 1.20 35.41; -0.20 3.71 35.08; 2.17 5.71 34.63; 1.16 7.50 34.08; 3.82 4.96 33.75; -2.18 3.18 33.20; 0.17 6.23 32.73; 0.18 8.74 32.49; 2.83 5.68 31.99; -1.19 2.45 31.46; 1.15 4.97 31.12; -2.88 3.16 30.59; -0.21 1.19 30.08; -0.22 3.71 29.88; 2.14 5.67 29.36; 1.15 7.49 28.84; 3.83 4.97 28.50; -2.17 3.15 27.98; 0.18 6.23 27.45; 0.19 8.75 27.27; 2.84 5.66 26.74; -1.18 2.45 26.22; 1.14 4.97 25.89; -2.88 3.14 25.36; -0.21 1.19 24.86; -0.22 3.72 24.63; 2.12 5.67 24.14; 1.16 7.48 23.60; 3.78 4.95 23.28; -2.16 3.18 22.72; 0.19 6.22 22.20; 0.17 8.72 22.10; 2.86 5.65 21.50; -1.11 2.43 20.97; 1.20 4.88 20.52; -2.83 3.27 20.18; 0.20 1.32 19.76; -0.35 3.71 19.42; 2.35 5.80 18.93; 1.47 7.53 18.49; 3.25 3.96 17.97; -1.96 3.41 17.50; -0.24 7.37 17.38; 4.11 5.41 6.22; 3.10 3.39 6.00; 3.11 3.39 8.42; 0.10 7.42 8.39; 4.11 5.41 10.69; 3.11 3.39 10.75; 3.11 3.39 13.08; 4.12 5.41 12.95; 4.13 5.42 15.24; 3.11 3.45 15.56; 1.10 4.40 6.22; 0.09 2.38 6.00; 0.10 2.38 8.42; -2.91 6.41 8.39; 1.10 4.39 10.70; 0.10 2.38 10.75; 0.11 2.39 13.09; 1.10 4.40 12.97; 1.13 4.40 15.30; 0.12 2.36 15.52; 0.10 7.42 6.22; -0.91 5.41 6.00; -0.90 5.41 8.42; 1.10 4.40 8.39; 0.09 7.41 10.69; -0.90 5.40 10.76; -0.90 5.40 13.11; 0.11 7.43 12.95; 0.09 7.44 15.25; -0.91 5.36 15.60; -2.91 6.41 6.22; -3.92 4.40 6.00; -3.91 4.40 8.42; -1.91 3.39 8.39; -2.91 6.42 10.70; -3.91 4.40 10.72; -3.91 4.40 13.01; -2.91 6.40 12.98; -2.89 6.39 15.31; -3.90 4.38 15.27; -1.91 3.39 6.22; 2.10 6.41 6.00; 2.10 6.41 8.42; 4.11 5.40 8.39; -1.90 3.39 10.69; 2.10 6.41 10.72; 2.10 6.40 13.04; -1.92 3.38 12.97; -1.95 3.35 15.28; 2.08 6.41 15.37"}, "run_times": ["structure search with the learned potential PET-MAD and D3 (158 atoms): 494 s on 16 vCPUs (AMD EPYC).", "r²SCAN+rVV10 relaxation of the stack in our DFT code (158 atoms): 1,343 s on 32 vCPUs (AMD EPYC).", "r²SCAN+rVV10 gating of the stack with frozen ions in our DFT code (158 atoms): 776 s on 32 vCPUs (AMD EPYC).", "r²SCAN+rVV10 gating of the stack with relaxed ions in our DFT code (158 atoms): 3,346 s on 60 vCPUs (Intel Xeon).", "r²SCAN+rVV10 dielectric response of the bulk crystal in our DFT code (12 atoms): 57 s on 16 vCPUs (AMD EPYC)."]}